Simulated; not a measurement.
{"formula": "Pd12AuIn3", "space_group": "P4/mmm", "property": "electric field gradients and quadrupole couplings", "method": {"name": "r²SCAN", "program": "our DFT code", "known_error": "These runs use's own PAW data, which differ from the ground state's."}, "notes": ["The gradients are for atoms at rest. Vzz is the tensor's principal value of largest size. A coupling is the size of eQVzz/h, for the isotope's tabulated quadrupole moment Q (Stone, IAEA, INDC(NDS)-0833, 2021). A site's number counts its element's sites in the structure's order.", "Spin–orbit coupling is left out, which can move the gradients at and beside Au and In. In our tests it moved some heavy elements' by next to nothing, and Bi's in Bi₂Se₃ by over half."], "caution": "Some of these results are doubtful; see the notes after them.", "structure": {"cell": {"a": 4.007, "c": 15.796}, "sites": [["Pd", "1a", 0, 0, 0], ["Pd", "1b", 0, 0, 0.5], ["Pd", "2g", 0, 0, 0.248], ["Pd", "4i", 0, 0.5, 0.1242], ["Pd", "4i", 0, 0.5, 0.3739], ["Au", "1c", 0.5, 0.5, 0], ["In", "1d", 0.5, 0.5, 0.5], ["In", "2h", 0.5, 0.5, 0.249]], "relaxed_in": "r²SCAN", "starting_structure": "a calculated one from the Alexandria database"}, "values": {"sites": {"Pd1": {"Vzz_1e21_V_per_m2": 3.17, "asymmetry": 0.0, "isotope": "105Pd", "quadrupole_coupling_size_MHz": 50.6, "highest_NQR_line_MHz": 15.2}, "Pd2": {"Vzz_1e21_V_per_m2": -4.6, "asymmetry": 0.0, "isotope": "105Pd", "quadrupole_coupling_size_MHz": 73.4, "highest_NQR_line_MHz": 22.0}, "Pd3": {"Vzz_1e21_V_per_m2": -3.86, "asymmetry": 0.0, "isotope": "105Pd", "quadrupole_coupling_size_MHz": 61.6, "highest_NQR_line_MHz": 18.5}, "Pd4": {"Vzz_1e21_V_per_m2": 1.68, "asymmetry": 0.87, "isotope": "105Pd", "quadrupole_coupling_size_MHz": 26.7, "highest_NQR_line_MHz": 7.23}, "Pd5": {"Vzz_1e21_V_per_m2": -4.73, "asymmetry": 0.14, "isotope": "105Pd", "quadrupole_coupling_size_MHz": 75.5, "highest_NQR_line_MHz": 22.6}, "Au": {"Vzz_1e21_V_per_m2": 1.06, "asymmetry": 0.0, "Vzz_axis": "along c", "isotope": "197Au", "quadrupole_coupling_size_MHz": 14.0, "highest_NQR_line_MHz": 6.98}, "In1": {"Vzz_1e21_V_per_m2": null}, "In2": {"Vzz_1e21_V_per_m2": -0.79, "asymmetry": 0.0, "isotope": "115In", "quadrupole_coupling_size_MHz": 14.8, "highest_NQR_line_MHz": 2.46}}}, "ground_state": {"method": "r²SCAN", "program": "our DFT code", "energy_above_hull_meV_per_atom": 21, "magnetic_order": "none"}, "notes_on_the_results": {"notes": ["In 10²¹ V/m², Vzz comes out as +0.1 (asymmetry 0.00) at In1. That isn't given as a value, since it changes much with the k-points.", "At Au, a coarser mesh of k-points changes the gradient by 14%.", "By Löwdin's projections in our DFT code, Au's d orbitals hold 9.68 electrons, and dxy + dx²−y² − (dxz + dyz)/2 − dz² is 0.00, with z along the axis of Vzz. These counts move charge from anions to cations, so they compare only between sites with like neighbours, and to about 0.03 electron. A positive imbalance makes Vzz more positive, but uneven p orbitals, which aren't counted, often outweigh it.", "The gradient at Pd1, Pd2, Pd3, Pd4 and Pd5 is what is left of large parts that cancel. In our repeats of gradients over 0.3 × 10²¹ V/m² that passed our other checks, our DFT code's and VASP's sizes differed by over a quarter at 3 of 36 sites of Pd.", "The gradient at Au is less sure than the known error says. Those of linear gold(I) were 11 to 38% too small, and those of square-planar gold(III) up to 1.9 mm/s off, most of all where the measured one is near zero.", "At Pd1, Pd2, Pd3, Pd4, Pd5 and In2, a coarser mesh of k-points may change the gradient by up to a quarter, or by 0.04 × 10²¹ V/m² where it is small.", "Where the asymmetry is near 1, Vzz's sign and axis say little."]}, "run_times": {"this_property": ["Our DFT code, r²SCAN single point with electric field gradients (16 atoms, 726 k-points): 1.8 min on 4 vCPUs (Intel Xeon).", "Our DFT code, r²SCAN single point with electric field gradients on a coarser k-mesh as a check (16 atoms, 392 k-points): 51 s on 4 vCPUs (Intel Xeon).", "Our DFT code, r²SCAN single point (16 atoms, 864 k-points): 37 s on 16 vCPUs (Intel Xeon).", "Together these used 21 vCPU-minutes."]}}